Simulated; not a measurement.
{"formula": "Ba5Mg4Ga4", "space_group": "I4/m", "property": "magnetic ground state among collinear orders", "method": {"name": "r²SCAN", "program": "dft", "known_error": "On metals with no moment on V to Ni or in an f shell in our tests, it told rightly whether a magnet has a net moment or is an antiferromagnet in 4 of 7, gave moments to 7 of 18 that have no magnetic order, and made weak magnets' moments several times too large. Its competing phases and elements may have used any of our builds. Put on one zero, their energies agreed within 0.13 meV per atom in nine of ten, but about one magnetic run in fifty ended in another state."}, "notes": ["The moments are spins alone, and a site's is that within a sphere whose radius is about 0.4 of its atom's shortest bond.", "A label such as Ba2 counts that element's sites, in the structure's order."], "caution": "Some of these results are doubtful; see the notes after them.", "values": {"magnetic_order": "ferromagnetic", "kind_of_order_is_decided_in_this_method": false, "net_moment_μB_per_formula_unit": 1.27, "magnetisation_T": 0.036, "site_moments_μB": {"Ba2": 0.04, "Ga": 0.1}, "spin_polarisation_at_fermi_level_percent": -30, "list_of_orders": [{"order": "parallel spins", "energy_meV_per_magnetic_atom": 0}, {"order": "no moments", "energy_meV_per_magnetic_atom": 6.4}]}, "structure": {"cell": {"a": 12.978, "c": 4.918}, "sites": [["Ba", "2a", 0, 0, 0], ["Ba", "8h", 0.2907, 0.3619, 0], ["Mg", "8h", 0.1028, 0.5656, 0], ["Ga", "8h", 0.0454, 0.2756, 0]], "relaxed_in": "r²SCAN", "starting_structure": "a calculated one from the Alexandria database"}, "ground_state": {"method": "r²SCAN", "program": "dft", "energy_above_hull_meV_per_atom": 46}, "notes_on_the_results": {"notes": ["By their coarse meshes of k-points, the list's energies can be several meV off.", "The polarisation is averaged over about 0.1 eV, and is negative since it favours the minority spin.", "The magnetic order is undecided, since a rougher run with opposed spins, which are slight within the atomic spheres, ended near or below parallel spins and wasn't followed up. The values are for the lowest of the other states. DFT often gives a metal weak moments that the real one lacks, so this one's may not be real.", "No state is clearly lower than this one, of those found from seven collinear starts. The list's distances and energies, per Ga, are from rougher runs with fewer k-points, on the structure relaxed from parallel spins. With the two compared states relaxed and with the full k-points, the best other state lies 4.6 meV per Ga higher. One rougher run, whose opposed spins are slight within the atomic spheres, ended 0.9 meV per Ga above parallel spins, and isn't counted among the other states. So parallel spins may lead by less or not at all."]}}